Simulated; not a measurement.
{"formula": "Rb2KAu3Sb2", "space_group": "R-3m", "property": "spin–orbit splittings at the band edges", "method": {"name": "r²SCAN with spin–orbit coupling", "program": "dft", "known_error": "In our tests on 11 semiconductors with no atom heavier than tellurium, r²SCAN's split-off energies were typically 5% under the measured ones (in Carrier and Wei, arXiv:cond-mat/0403409), while its gaps are usually too narrow, and its spin splittings have had only one test against measurement (Sakano et al., arXiv:1205.3005)."}, "notes": ["The bands, and so the gap, were made self-consistent with spin–orbit coupling, with no atom moved.", "The crystal has an inversion, which with time reversal keeps every level twofold, so no band's spins are split.", "Coordinates of k are in the reciprocal axes of the conventional cell.", "The remaining notes are on the crystal's structure and ground state.", "The gap in r²SCAN+rVV10 is typically 20 to 30% too narrow, by our tests."], "structure": {"cell": {"a": 6.356, "c": 21.752}, "sites": [["Rb", "6c", 0, 0, 0.4198], ["K", "3a", 0, 0, 0], ["Au", "9d", 0.5, 0, 0.5], ["Sb", "6c", 0, 0, 0.2559]], "relaxed_in": "r²SCAN+rVV10", "starting_structure": "a calculated one from the Open Quantum Materials Database"}, "values": {"r²SCAN_gap_without_the_coupling_eV": 1.32, "r²SCAN_gap_with_the_coupling_eV": 1.22, "valence_top_at": "near k = (0.15, 0.42, 1.01)", "conduction_bottom_at": "zone-boundary point k = (0, 0, 1.5)", "valence_spin_splitting_meV": 0, "valence_spin_splitting_coefficient_α_eV_Å": 0, "conduction_spin_splitting_meV": 0, "conduction_spin_splitting_coefficient_α_eV_Å": 0}, "ground_state": {"method": "r²SCAN+rVV10", "program": "dft", "energy_above_hull_meV_per_atom": 26, "magnetic_order": "none"}, "notes_on_the_results": {"notes": ["Without the coupling, neither edge is a threefold level that lies clear of the other bands, so no split-off energy is given."]}, "run_times": {"this_property": ["r²SCAN single point, 2 runs (8 atoms): 10 s (50 k-points) and 17 s (196 k-points) on 4 vCPUs (Intel Xeon).", "r²SCAN single point with band energies, 2 runs (8 atoms, 50 k-points): 15 s (bands at 36 k-points) and 23 s (bands at 49 k-points) on 4 vCPUs (Intel Xeon).", "r²SCAN+SOC single point with band energies (8 atoms, 50 k-points, with a search for the band edges over many further k-points): 7 s on 16 vCPUs (Intel Xeon).", "Together these used 6.2 vCPU-minutes."]}}